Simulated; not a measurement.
{"formula": "Tl2MnI5", "space_group": "P1", "property": "magnetic ground state among collinear orders", "method": {"name": "r²SCAN+U+rVV10 (U = 1.7 eV on Mn)", "program": "dft", "known_error": "On oxides and halides with a U in our tests, it told rightly whether a magnet has a net moment or is an antiferromagnet in 158 of 184, missed measured ordered moments by 0.3 μB on average, and gave an order to 10 of 11 that really have none. Its competing phases and elements may have used any of our builds. Put on one zero, their energies agreed within 0.13 meV per atom in nine of ten, but about one magnetic run in fifty ended in another state."}, "notes": ["The moments are spins alone, and a site's is that within a sphere whose radius is about 0.4 of its atom's shortest bond.", "A label such as Mn2 counts that element's sites, in the structure's order.", "The values with spin–orbit coupling rest on a further run, with no atom moved and the spins started along c. All the others leave it out.", "The polarisation is averaged over about 0.1 eV.", "Moments that are too large can reverse the polarisation's sign, as they do in iron."], "caution": "Some of these results are doubtful; see the notes after them.", "values": {"magnetic_order": "ferromagnetic", "kind_of_order_is_decided_in_this_method": false, "net_moment_μB_per_formula_unit": 4.52, "magnetisation_T": 0.17, "site_moments_μB": {"Mn2": 4.28, "Mn1": 4.48, "I5": -0.07, "I6": -0.1, "I10": -0.07, "I3": -0.08}, "spin_polarisation_at_fermi_level_percent": 73, "with_spin_orbit": {"sizes_of_spin_moments_μB": {"Mn": {"from": 4.3, "to": 4.48}}, "net_spin_moment_μB_per_formula_unit": 4.48}, "without_it_on_the_same_k_points": {"sizes_of_spin_moments_μB": {"Mn": {"from": 4.28, "to": 4.48}}, "net_spin_moment_μB_per_formula_unit": 4.42}}, "structure": {"cell": {"a": 6.626, "b": 7.355, "c": 14.032, "alpha": 82.08, "beta": 85.33, "gamma": 66.63}, "sites": [["Tl", "1a", 0, 0, 0], ["Tl", "1a", 0.0641, 0.3402, 0.6204], ["Tl", "1a", 0.2726, 0.7677, 0.5287], ["Tl", "1a", 0.5743, 0.8408, 0.2067], ["Mn", "1a", 0.0065, 0.2186, 0.2999], ["Mn", "1a", 0.5767, 0.6808, 0.7942], ["I", "1a", 0.0584, 0.8417, 0.2799], ["I", "1a", 0.0808, 0.3924, 0.1199], ["I", "1a", 0.1418, 0.8866, 0.7665], ["I", "1a", 0.3813, 0.1434, 0.3912], ["I", "1a", 0.5442, 0.9194, 0.9369], ["I", "1a", 0.5534, 0.3671, 0.7107], ["I", "1a", 0.5805, 0.3813, 0.1213], ["I", "1a", 0.7042, 0.8466, 0.62], ["I", "1a", 0.7192, 0.4919, 0.4054], ["I", "1a", 0.9759, 0.4249, 0.8554]], "relaxed_in": "r²SCAN+U+rVV10 (U = 1.7 eV on Mn)", "starting_structure": "a calculated one from the Alexandria database"}, "ground_state": {"method": "r²SCAN+U+rVV10", "program": "dft", "energy_above_hull_meV_per_atom": 98}, "notes_on_the_results": {"notes": ["By their coarse meshes of k-points, the list's energies can be several meV off.", "The runs in the list of orders had another structure, spin state or filling of the orbitals than the ground state, so their energies don't measure the coupling of its spins.", "The crystal's relaxation began in space group Cm with 8 atoms in the primitive cell, and didn't keep that symmetry.", "The magnetic order is undecided, since the lowest states are too close to rank with confidence. One of them has opposed spins and no net moment, and the values are for another.", "This is the lowest state found from 17 collinear starts. The list's distances and energies, per Mn, are from rougher runs with fewer k-points, on one structure from earlier in the search, far from the final one. With the two compared states relaxed and with the full k-points, the best other state lies 0.9 meV per Mn higher. The list leaves out further states, from +44 up.", "Parallel spins gain 135 meV per Mn by a distortion that changes the crystal's symmetry, to which an opposed order led, and the comparison allows for that.", "The electrons with a U may settle in several states, and this is the lowest that a search found in this cell.", "The ground state's Fermi level lies about 1.4 eV below a gap of about 1.2 eV, with 2 holes between them for every 16 atoms.", "The crystal comes out as a metal with its U, which suits insulators: a U favours moments, and an order of charges or orbitals that would open a gap can be missed."]}}